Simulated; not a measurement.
{"formula": "Cu6Au3Ga", "space_group": "P2_1/m", "property": "orbital make-up of the electronic states", "method": {"name": "r²SCAN, with Löwdin's projections of the states", "program": "our DFT code", "known_error": "In our tests on 61 crystals, our DFT code and VASP agreed within 0.05 eV on a centre and 1 point on a share nine times in ten, but another choice of orbitals often changes a share by 10 to 60% of itself, and typically moves a centre by 0.1 eV, or by 0.3 for an early metal's d and 0.7 for a metal's p."}, "notes": ["Our DFT code projects the states on free atoms' orbitals, made orthogonal by Löwdin's method, and our own script averages over energy, so counts and shares are approximate.", "A shell's centre is the mean energy of the middle 80% of its filled states, over all its element's atoms, and its marks are the means around their 10% and 90% points. Its count includes its share of the bonds, so a formally empty shell has one too.", "Energies are from the Fermi level, and states are counted down to −12 eV, or −17 for Ga 4s and Ga 4p. A shell may have gaps between its marks, so its centre is a mean and needn't be a level. Weight in a distant band can pull a mark far out, and the centre too.", "Densities of states are of both spins, and are converged to about 5%, except beside narrow peaks and in dips. Those at the Fermi level are averaged over about 0.1 eV, so beside a steep edge they take in its tail.", "These states are calculated without spin–orbit coupling, which would split Au 5d."], "caution": "Some of these results are doubtful; see the notes after them.", "structure": {"cell": {"a": 8.132, "b": 3.905, "c": 8.663, "beta": 95.04}, "sites": [["Cu", "2e", 0.0458, 0.25, 0.3965], ["Cu", "2e", 0.149, 0.25, 0.6964], ["Cu", "2e", 0.2288, 0.25, 0.9916], ["Cu", "2e", 0.4462, 0.25, 0.6024], ["Cu", "2e", 0.659, 0.25, 0.2005], ["Cu", "2e", 0.8689, 0.25, 0.812], ["Au", "2e", 0.3455, 0.25, 0.2974], ["Au", "2e", 0.5526, 0.25, 0.9018], ["Au", "2e", 0.7561, 0.25, 0.496], ["Ga", "2e", 0.9433, 0.25, 0.1148]], "relaxed_in": "r²SCAN", "starting_structure": "a calculated one from the Alexandria database"}, "values": {"filled_shells": {"Cu 3d": {"electrons_per_atom": 9.8, "centre_eV": -2.9, "lower_mark_eV": -4.5, "upper_mark_eV": -1.9}, "Au 5d": {"electrons_per_atom": 9.7, "centre_eV": -4.95, "lower_mark_eV": -6.6, "upper_mark_eV": -2.4}, "Ga 4s": {"electrons_per_atom": 1.3, "centre_eV": -7.0, "lower_mark_eV": -10.2, "upper_mark_eV": -1.2}, "Ga 4p": {"electrons_per_atom": 2.8, "centre_eV": -4.08, "lower_mark_eV": -7.9, "upper_mark_eV": -0.6}}, "states_at_the_fermi_level_per_eV_per_atom": 0.28, "mean_states_per_eV_per_atom_in_ranges_from_the_fermi_level": {"−1.5 to 0 eV": 0.34, "−0.3 to 0 eV": 0.29, "0 to 0.3 eV": 0.28, "0 to 1.5 eV": 0.25}, "shares_at_the_fermi_level_percent": {"Cu 3d": 22, "Ga 4p": 17, "Au 5d": 9, "Ga 4s": 4, "the rest": 48}, "states_at_the_fermi_level_per_eV_per_atom_of_its_element": {"Cu 3d": 0.1, "Au 5d": 0.083, "Ga 4s": 0.12, "Ga 4p": 0.46}}, "ground_state": {"method": "r²SCAN", "program": "our DFT code", "energy_above_hull_meV_per_atom": 30, "magnetic_order": "none"}, "notes_on_the_results": {"notes": ["Within 1.5 eV of the Fermi level the density of states, per eV and atom and averaged over about 0.1 eV, is highest (0.48) at the lower end of that range. Within 1.5 eV of the Fermi level it is lowest (0.22) at the upper end of that range.", "The rest of the states lies in shells that aren't named, such as most elements' outer s, or in no orbital, as between the atoms. At the Fermi level it is so large that the named shells are a poor description. Most metals' empty p shells aren't projected on, so their neighbours' counts and shares take in part of that weight."]}, "run_times": {"this_property": ["Our DFT code, r²SCAN single point with density of states (20 atoms, 180 k-points, 1,088-point k-mesh for the density of states): 3.5 min on 16 vCPUs (Intel Xeon)."]}}